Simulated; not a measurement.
{"formula": "PdGeTe4", "space_group": "Cmc2_1", "property": "electric field gradients and quadrupole couplings", "method": {"name": "r²SCAN+rVV10", "program": "our DFT code", "known_error": "In our tests on 74 crystals, 83 quadrupole couplings of various elements lay typically 10% from the measured ones, and within 25% four times in five, though small ones can be far off."}, "notes": ["The gradients are for atoms at rest. Vzz is the tensor's principal value of largest size. A coupling is the size of eQVzz/h, for the isotope's tabulated quadrupole moment Q (Stone, IAEA, INDC(NDS)-0833, 2021). A site's number counts its element's sites in the structure's order.", "Spin–orbit coupling is left out, which can move the gradients at and beside Te. In our tests it moved some heavy elements' by next to nothing, and Bi's in Bi₂Se₃ by over half.", "The gradient at Pd is what is left of large parts that cancel. In our repeats of gradients over 0.3 × 10²¹ V/m² that passed our other checks, our DFT code's and VASP's sizes differed by over a quarter at 3 of 36 sites of Pd and 12 of 55 of Pt.", "At Pd, Te1, Te2, Te3 and Te4, a coarser mesh of k-points may change the gradient by up to a quarter, or by 0.04 × 10²¹ V/m² where it is small."], "caution": "The crystal's structure or ground state is in some doubt; see the notes after the results.", "values": {"sites": {"Pd": {"Vzz_1e21_V_per_m2": 2.34, "asymmetry": 0.48, "isotope": "105Pd", "quadrupole_coupling_size_MHz": 37.3, "highest_NQR_line_MHz": 10.8}, "Ge": {"Vzz_1e21_V_per_m2": -10.2, "asymmetry": 0.3, "Vzz_axis": "towards a neighbouring Pd", "isotope": "73Ge", "quadrupole_coupling_size_MHz": 48.3, "highest_NQR_line_MHz": 7.99}, "Te1": {"Vzz_1e21_V_per_m2": -19.8, "asymmetry": 0.44}, "Te2": {"Vzz_1e21_V_per_m2": 17.0, "asymmetry": 0.74}, "Te3": {"Vzz_1e21_V_per_m2": 42.6, "asymmetry": 0.0}, "Te4": {"Vzz_1e21_V_per_m2": 47.6, "asymmetry": 0.53}}}, "structure": {"cell": {"a": 4.075, "b": 15.703, "c": 10.654}, "sites": [["Pd", "4a", 0, 0.1884, 0], ["Ge", "4a", 0, 0.2626, 0.2005], ["Te", "4a", 0, 0.13, 0.7548], ["Te", "4a", 0, 0.1996, 0.435], ["Te", "4a", 0, 0.4191, 0.5653], ["Te", "4a", 0, 0.4381, 0.8224]], "relaxed_in": "r²SCAN+rVV10", "starting_structure": "a calculated one from the Open Quantum Materials Database"}, "ground_state": {"method": "r²SCAN+rVV10", "program": "our DFT code", "energy_above_hull_meV_per_atom": 47, "magnetic_order": "none"}, "notes_on_the_results": {"notes": ["By Löwdin's projections, Ge's p orbital along the axis of Vzz holds 0.93 electrons, and the two across it 0.75 each on average. These counts move charge from anions to cations, so they compare only between sites with like neighbours, and to about 0.03 electron. In our tests an imbalance of under 0.2 electron followed the gradient poorly.", "The remaining notes are on the crystal's structure and ground state.", "Another structure of this formula, one from Alexandria in space group P2/m, lies 24 meV per atom below the crystal."]}, "run_times": {"this_property": ["Our DFT code, r²SCAN+rVV10 single point with electric field gradients, 2 runs (12 atoms): 27 s (288 k-points) and 32 s (640 k-points) on 16 vCPUs.", "Our DFT code, r²SCAN+rVV10 single point (12 atoms, 288 k-points): 43 s on 16 vCPUs (Intel Xeon).", "Together these used 27 vCPU-minutes."]}}